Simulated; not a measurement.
{"formula": "Ra2BiF8", "space_group": "Imm2", "property": "refractive index and optical absorption", "method": {"name": "r²SCAN by independent particles, moved to HSE06's gap, without excitons, local fields, phonons or spin–orbit coupling", "program": "dft", "known_error": "We have no test on magnets, and in our tests on 54 other crystals with direct gaps over 1.2 eV, it missed the refractive index measured below the gap by 3% on average."}, "notes": ["The onsets share the error of HSE06's gap. We have no test on such magnets, and in our tests on 44 magnetic insulators of 3d metals HSE06 missed the measured gap by 0.7 eV on average.", "The remaining notes are on the crystal's structure and ground state.", "Nearly all the compounds of Ra from which the hull is built are copies of like elements' compounds, so a missing competing phase is likelier than usual.", "r²SCAN can choose the wrong magnetic order, or give one to a crystal that really has none."], "caution": "Some of these results are doubtful; see the notes after them.", "structure": {"cell": {"a": 5.725, "b": 13.393, "c": 4.696}, "sites": [["Ra", "4d", 0, 0.3192, 0], ["Bi", "2a", 0, 0, 0.1277], ["F", "4c", 0.2357, 0, 0.4795], ["F", "4d", 0, 0.2057, 0.483], ["F", "8e", 0.2586, 0.3838, 0.4986]], "relaxed_in": "r²SCAN", "starting_structure": "a guess, made by putting other elements into another crystal's structure, with its cell estimated from like compounds, by learned potentials and a fit to DFT's volumes"}, "values": {"refractive_index_at_long_wavelengths": 1.78, "electronic_permittivity": 3.17, "refractive_index_at_589_nm": 1.84, "refractive_index_at_589_nm_by_polarisation": {"along a": 1.84, "along b": 1.97, "along c": 1.7}, "birefringence_at_long_wavelengths": 0.111, "birefringence_at_589_nm": 0.275, "abbe_number": null, "onset_of_direct_absorption_at_1_per_μm_eV": 1.58, "onset_above_band_gap_eV": 0.12, "onset_of_direct_absorption_at_10_per_μm_eV": 1.58, "direct_absorption_at_589_nm_per_μm": 0, "efficiency_of_an_ideal_solar_cell_0.5_μm_thick_by_direct_absorption_percent": 10.3}, "ground_state": {"method": "r²SCAN", "program": "dft", "energy_above_hull_meV_per_atom": 12, "magnetic_order": "antiferromagnetic"}, "notes_on_the_results": {"notes": ["Every transition is moved up by 0.91 eV, which makes the least direct gap 1.58 eV, as in HSE06. The band gap in HSE06 is 1.47 eV, and without phonons nothing is absorbed between the two.", "The transition across r²SCAN's least direct gap is weak: its Kane energy 2|p|²/m is 0.03 eV, as a mean over polarisations (0.06 along a, 0.00 along b and 0.04 along c). No transition at that point up to 3.0 eV higher has a mean Kane energy of 1 eV.", "Up to 9 eV, the mean ε₂, smoothed by 0.1 eV, has 6 peaks, of which the lowest in energy and the most prominent are 1.2 at 1.6 eV, 2.4 at 2.7 eV, 1.1 at 3.9 eV and 3.2 at 6.0 eV.", "The mean index rises by 0.5199 from 656 to 486 nm, for an Abbe number of 1.6, which doesn't count, since the crystal absorbs at or near those wavelengths.", "The mean indices, the absorption, its onsets and the efficiency are from n and k averaged over the three principal polarisations, whose permittivities are the eigenvalues of the complex tensor. The electronic permittivity is the mean of those eigenvalues in the static limit, and so needn't be the mean index squared.", "Sunlight (AM1.5G) offers 30.2 mA/cm² above the band gap of 1.47 eV, of which a film 500 nm thick on a mirror, with no reflection at its front, absorbs 9.8 by direct transitions. With only the radiative loss of a perfect absorber with that gap, a film's efficiency would be 10.3%. That is as uncertain as the absorption near the edge.", "The shift exceeds the gap that it corrects, so the strength of the absorption near the edge is uncertain. Where that absorption is strong, the index is uncertain too, even at long wavelengths. In a magnet one shift for all transitions is crude, and those within an ion's own shell, which colour many such crystals, are missing. If p, d or f levels of Bi form a band edge, spin–orbit coupling mixes them, which can brighten a weak or forbidden transition, though not one that parity forbids.", "The remaining notes are on the crystal's structure and ground state.", "Each spin is spread over several atoms or lies between them. The spin density's absolute value adds up to 1.07 μB per formula unit, and the moments within atomic spheres, without their signs, to 0.82. The state that counts as parallel spins has a net moment of 1.00 μB per formula unit.", "Where a spin is spread over several atoms, as here, the gap in r²SCAN was typically about half of HSE06's in our tests.", "By the formula's charges, its Bi has a partly filled s shell, so in the real crystal those ions may split into two valences, and have no moments. In our tests the lowest forms of BaBiO₃, SrBiO₃ and BiO₂ had two Bi sites and no moments."]}, "run_times": {"this_property": ["HSE06 single point with band energies (22 atoms, 12 k-points, bands at 4 k-points, spin-polarised): 4.0 min on 32 vCPUs (Intel Xeon).", "r²SCAN single point with independent-particle optics (22 atoms, 128 k-points, 94 empty bands, k·p interpolation between the k-points, spin-polarised): 24 min on 16 vCPUs (Intel Xeon).", "r²SCAN single point with independent-particle optics (22 atoms, 128 k-points, 1 k-point for the optics, 50 empty bands, spin-polarised): 6.4 min on 4 vCPUs (Intel Xeon).", "Together these used 9.0 vCPU-hours."]}}